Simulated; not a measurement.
{"formula": "LaSc2Zr", "space_group": "P4/mmm", "property": "electric field gradients and quadrupole couplings", "method": {"name": "r²SCAN", "program": "dft", "known_error": "In our tests on 74 crystals, none a known magnet or with a U, 83 quadrupole couplings lay typically 10% from the measured ones, but small ones can be far off, and in four salts with nearly degenerate d orbitals Fe's Mössbauer splittings were mostly 1.6 to 3 times too large."}, "notes": ["The gradients are for atoms at rest. Vzz is the tensor's principal value of largest size. A coupling is the size of eQVzz/h, for the isotope's tabulated quadrupole moment Q (Stone, IAEA, INDC(NDS)-0833, 2021).", "The gradients are those of the magnetic state, whose order, uneven filling of the orbitals or slight distortion can give a site a gradient or an asymmetry that the structure's symmetry forbids. Where it makes a site's atoms differ, the largest is given. An NQR line leaves out the hyperfine field of that order, which would split it."], "caution": "Some of these results are doubtful; see the notes after them.", "structure": {"cell": {"a": 3.329, "c": 9.827}, "sites": [["La", "1a", 0, 0, 0], ["Sc", "2h", 0.5, 0.5, 0.2817], ["Zr", "1b", 0, 0, 0.5]], "relaxed_in": "r²SCAN", "starting_structure": "a calculated one from the Alexandria database"}, "values": {"sites": {"La": {"Vzz_1e21_V_per_m2": -14.1, "asymmetry": 0.0, "isotope": "139La", "quadrupole_coupling_size_MHz": 70.2, "highest_NQR_line_MHz": 15.0}, "Sc": {"Vzz_1e21_V_per_m2": -0.44, "asymmetry": 0.0, "Vzz_axis": "along c", "isotope": "45Sc", "quadrupole_coupling_size_MHz": 2.36, "highest_NQR_line_MHz": 0.505}, "Zr": {"Vzz_1e21_V_per_m2": 4.88, "asymmetry": 0.0, "isotope": "91Zr", "quadrupole_coupling_size_MHz": 20.8, "highest_NQR_line_MHz": 6.23}}}, "ground_state": {"method": "r²SCAN", "program": "dft", "energy_above_hull_meV_per_atom": 88, "magnetic_order": "antiferromagnetic", "kind_of_order_is_decided_in_this_method": false}, "notes_on_the_results": {"notes": ["At La and Zr, a coarser mesh of k-points may change the gradient by up to a quarter, or by 0.04 × 10²¹ V/m² where it is small.", "The remaining notes are on the crystal's structure and ground state.", "The magnetic order is undecided, since the lowest states are too close to rank with confidence. DFT often gives a metal weak moments that the real one lacks, so this one's may not be real."]}, "run_times": {"this_property": ["r²SCAN single point with electric field gradients, 2 runs (8 atoms, spin-polarised): 34 s (900 k-points) and 52 s (1,734 k-points) on 16 vCPUs (AMD EPYC)."]}}